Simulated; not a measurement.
{"material": "amorphous Sb₂₄Te₄₄Se₃₂", "nominal_atomic_percent": {"Sb": 24.0, "Se": 32.0, "Te": 44.0}, "how_its_cells_were_made": "A learned potential (a NEP) cooled 6 melts of about 100 atoms (starting temperature 1200 K) at 0.7 to 2.1 K/ps, under 0.3 GPa, and another, PET-MAD, annealed them. VASP, in r²SCAN+rVV10 without spin, then relaxed each glass's atoms and volume at 0 K. The melts were cooled under a load, which was chosen to bring six trial glasses near their measured densities. So fast a quench leaves more disorder than a real glass has, and the composition may really crystallise or unmix.", "cell": "Number 1 of 6. One cell's values scatter about the glass's.", "atoms_in_the_cell": {"Sb": 24, "Se": 32, "Te": 44}, "structure": {"method": "A learned potential's quench, last relaxed in r²SCAN+rVV10 by our DFT code.", "cubic_cell_side_angstrom": 14.849, "positions_angstrom": {"Sb": [[14.2, 8.84, 6.76], [10.75, 12.3, 11.59], [9.38, 6.7, 5.87], [5.16, 13.83, 7.9], [12.21, 8.88, 3.91], [7.86, 14.52, 4.43], [10.42, 10.46, 0.51], [12.77, 0.85, 11.81], [10.74, 4.31, 10.91], [2.46, 5.76, 2.24], [1.82, 8.07, 10.99], [4.27, 9.11, 13.81], [5.22, 7.93, 5.54], [1.61, 5.62, 7.0], [14.51, 1.36, 7.54], [2.36, 2.52, 4.76], [9.21, 0.26, 8.11], [8.17, 9.03, 2.83], [2.1, 12.77, 14.26], [14.25, 10.26, 13.31], [12.1, 13.28, 6.04], [8.08, 9.21, 12.13], [10.98, 6.81, 14.5], [13.64, 3.99, 14.47]], "Se": [[3.15, 5.61, 14.55], [0.75, 12.16, 12.15], [11.54, 8.69, 6.47], [0.52, 7.08, 5.05], [7.05, 5.29, 5.57], [7.29, 1.25, 6.58], [10.34, 0.04, 11.34], [14.69, 3.13, 5.68], [2.46, 7.91, 7.93], [11.91, 2.11, 13.92], [12.43, 8.66, 0.82], [4.39, 7.76, 11.64], [1.28, 8.42, 13.59], [12.83, 5.92, 12.88], [3.46, 4.88, 5.32], [9.77, 6.98, 3.27], [14.09, 10.6, 4.88], [0.12, 6.7, 1.48], [10.5, 10.77, 3.31], [9.86, 11.38, 9.27], [11.34, 6.34, 9.37], [12.85, 13.1, 8.7], [10.6, 8.88, 12.74], [4.68, 11.41, 12.51], [1.59, 3.31, 2.33], [8.04, 7.8, 8.72], [12.85, 2.84, 10.17], [6.82, 13.7, 9.91], [11.39, 0.9, 6.6], [11.92, 4.57, 1.46], [8.61, 12.0, 12.93], [6.93, 8.54, 14.37]], "Te": [[1.82, 1.86, 13.24], [0.29, 11.32, 1.27], [4.97, 4.87, 8.56], [13.18, 0.99, 3.12], [9.87, 1.62, 3.74], [3.97, 10.79, 10.09], [4.61, 11.17, 2.08], [11.11, 4.35, 5.88], [5.13, 1.54, 3.59], [1.28, 5.24, 10.88], [3.71, 0.03, 12.37], [9.17, 12.73, 6.23], [12.24, 12.64, 14.84], [5.58, 14.68, 14.51], [12.13, 13.34, 2.89], [7.94, 12.7, 1.79], [3.92, 4.4, 11.03], [2.35, 9.64, 2.24], [4.38, 1.72, 7.75], [13.36, 9.36, 10.51], [2.81, 13.27, 9.42], [12.95, 5.29, 7.73], [13.55, 5.66, 3.38], [5.63, 7.48, 2.43], [7.73, 5.48, 13.92], [7.55, 9.5, 5.54], [5.19, 4.1, 14.77], [3.86, 1.47, 1.19], [8.47, 2.05, 1.4], [6.99, 2.47, 10.78], [0.47, 13.88, 6.05], [0.42, 0.15, 0.1], [0.93, 14.75, 3.45], [8.91, 3.3, 8.87], [3.48, 10.26, 6.03], [7.91, 6.42, 11.08], [1.99, 1.67, 9.16], [6.48, 4.92, 3.09], [8.41, 2.85, 13.09], [5.46, 7.73, 8.48], [9.06, 14.45, 0.04], [4.73, 12.32, 4.66], [14.58, 11.27, 8.99], [7.3, 11.2, 9.39]]}}, "density": {"method": "The volume that VASP's r²SCAN+rVV10 gave after the learned potential's quench.", "known_error": "It was about 4% under the measured density in 32 chalcogenide glasses and films.", "g_per_cm3": 5.61}, "thermal_conductivity": {"method": "Calculated by the harmonic theory of Allen and Feldman, in r²SCAN+rVV10 without spin, by our plane-wave PAW DFT code. That relaxed the cell's atoms again at its volume, to 0.003 eV/Å, and found its force constants by perturbation theory, at 300 eV and Γ. They were interpolated to 4×4×4 wavevectors. The long-ranged forces of the Born charges are left out in this cell, where the filled and empty levels at that k-point, which may be a defect's, lie within 0.5 eV, and the levels there are smeared by 0.05 eV. A mode's diffusivity sums its couplings to the others by the heat flux, and we gave that sum's delta function a Gaussian's standard deviation of 0.28 meV, which is four spacings of the lower half of the modes. The modes have Bose–Einstein statistics, and the structure is frozen at every temperature. Anharmonicity, the long free paths of sound waves, any electrons' heat and a film's interfaces are left out.", "known_error": "It usually reads low, and it failed its check on changes. For about 35 chalcogenide glasses and films at room temperature, it gave a median of about 0.75 of the measured value, and 0.6 to 1.15 for eight in ten. Most bulk selenides read about 0.7, as did Ge₂Sb₂Te₅, the best-measured film, while one laboratory's films and two Te-rich glasses mostly read high. It followed the changes among bulk Ge–Ga–Se glasses, but among like tellurides it did worse than assuming none. Other temperatures are unchecked, and many such glasses soften or crystallise below 600 K.", "cautions": ["Some of these results are doubtful; see the notes after them."], "at_300_k_w_per_m_k": 0.159, "along_x_y_and_z_at_300_k_w_per_m_k": [0.141, 0.162, 0.173], "by_temperature_w_per_m_k": {"100 K": 0.149, "150 K": 0.155, "200 K": 0.157, "250 K": 0.158, "300 K": 0.159, "400 K": 0.159, "500 K": 0.16, "600 K": 0.16}, "notes_on_the_results": {"cautions": ["In this cell, some interpolated modes away from Γ are imaginary, and are left out.", "In this cell, halving or doubling the Gaussian changes the value at 300 K by 11%.", "In this cell, halving or doubling the Gaussian changes the value at 100 K by 12%."]}}, "notes_on_the_results": {"remarks": ["1 of the 6 melts showed Bragg peaks at first, and ended amorphous only when cooled again, faster."]}, "run_times": ["r²SCAN+rVV10 relaxation, perturbation theory and Allen–Feldman sums in our DFT code (100 atoms): 2,934 s on 16 vCPUs (AMD EPYC)."]}